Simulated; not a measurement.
{"step": "Si–H → bare Si + H on a nearby anion", "site": "a dangling bond on Si, backed by three Si", "place": "1.0 Å into the Si from interface 2, Si(001) under Si₂N₂O", "stack": "Si₂N₂O on Si(001)", "series": ["the step X–H → bare X + H on a nearby anion (X is the site's own atom), at the dangling bonds in a stack of Si₂N₂O on Si(001)"], "model": "The clean cell has 244 atoms and is 11.5 × 11.5 Å in the plane. It repeats 18 Å of Si and 10 Å of amorphous Si₂N₂O, with no vacuum. In the plane the Si has r²SCAN's lattice constant (a = 5.444 Å). The film is one small, fully bonded network of about 2.9 g/cm³, which stands in for the glass. The channel's atoms with one, two and three bonds to O or N number 2, 6 and 1 at interface 1, and 2, 6 and 1 at interface 2. The cell is one of 48 networks that were annealed by switching bonds under a model of springs, with eight H atoms on chosen sorts of site. The learned potential PET-MAD relaxed the lowest, and r²SCAN chose among eight for a low energy, a clean gap, a small field in the channel and a usual density. The first choice broke bonds as it aged, and this is a later one. The cell was aged until 47 anneals and pushes with PET-MAD proposed nothing that r²SCAN put 0.01 eV lower. r²SCAN then relaxed its atoms and its period. A real interface has many local structures, and this is only one.", "method": "Plane-wave PAW DFT in our DFT code, with waves that fade out about a cutoff of 510 eV and end at 561, the one k-point (¼, ¼, ¼) and 0.01 eV of Gaussian smearing. A model of springs sketched routes for this step, with its possible partners and the sides from which they meet. A learned potential followed those, and proposed 4 routes. The meta-GGA r²SCAN took a single point at each one's top, and relaxed the ends of each, with all atoms free in a fixed lattice. It ran a climbing-image nudged elastic band of five inner images on 2 of them, and the one with about the lowest top is given, with a preference for the named bonds and for low ends. The screened hybrid HSE06 then relaxed that route's ends and band again. The values in the double range-separated hybrid HISS are single points on HSE06's structures. The values in the GGA RPBE are single points on r²SCAN's structures. The periodic images of each stage's fitted dipole are removed by this study's own model of layered dielectrics. Every functional's start, top and end were solved with a search for lower electronic states. This is one step at one site of one model, and another mechanism can be lower. The energies have no vibrations, tunnelling or temperature.", "known_errors": "Against 10 measured activation energies of H₂'s reaction with dangling bonds and of the H's loss, with zero-point terms, HSE06 was 0.35 eV off on average (16% of their size). That missed our marks, but beat predicting no change between like cases. The others' mean misses were: HISS 0.36 eV (17%), r²SCAN 0.39 eV (18%). At the Si and Ge of a channel, its barriers counted from H₂ in the gas were on average 0.33 eV too low (21%), and its energies to free an H atom 0.48 eV too high (18%). Some of the measured barriers count from H₂ dissolved in the oxide, which could move that first error by 0.1 eV (6%) either way. Those are all in Si, SiGe, SiC or SiO₂, and no other material's, passivant's or step's energy was checked. In 162 cases drawn at random, a wider search from another seed found a top over 0.1 eV lower in r²SCAN for 11, by up to 1.05 eV (65% of its barrier). In 124 cases, VASP's r²SCAN barrier on the same structures differed by 0.01 eV on average (0.9%).", "conventions": "The reaction energy is the end's less the start's. Each is this route's own local minimum, with the reactants or the products side by side, and their lowest form can lie well under it. Atoms keep their numbers in the clean stack, but for added ones and the site's own H, which follow those, and z runs across the layers. Each near atom is given in one periodic image, so a bond may cross the cell's edge. An IAO charge is an atom's charge in our DFT code's intrinsic atomic orbitals.", "bonds_in_HSE06": {"broken": ["Si8–H245"], "formed": ["N142–H245"]}, "barrier_eV": {"HSE06": 2.6, "HISS": 2.83, "r²SCAN": 2.68, "RPBE": 2.47}, "reverse_barrier_eV": {"HSE06": 1.3, "HISS": 1.34, "r²SCAN": 1.33, "RPBE": 1.31}, "reaction_energy_eV": {"HSE06": 1.3, "HISS": 1.49, "r²SCAN": 1.34, "RPBE": 1.16}, "agreement_of_the_functionals": {"spread_of_the_barrier": "0.36 eV, or 14% of HSE06's barrier", "all_give_the_reaction_energy_one_sign": true}, "paths": {"HSE06": {"distance_along_it_angstrom": [0.0, 0.73, 1.39, 2.3, 3.13, 3.79, 4.47], "uncorrected_energy_eV": [0.0, 0.24, 1.66, 2.62, 2.5, 1.65, 1.31], "lengths_angstrom": {"Si8–H245": [1.47, 1.48, 1.75, 2.66, 3.37, 3.58, 3.51], "N142–H245": [4.13, 3.58, 3.13, 2.43, 1.84, 1.07, 1.03], "O226–H245": [2.67, 2.2, 1.52, 1.0, 1.02, 1.65, 2.15]}}, "r²SCAN": {"distance_along_it_angstrom": [0.0, 0.83, 1.56, 2.29, 3.09, 3.74, 4.41], "uncorrected_energy_eV": [0.0, 0.32, 2.16, 2.7, 2.56, 1.68, 1.35], "lengths_angstrom": {"Si8–H245": [1.47, 1.49, 1.92, 2.66, 3.37, 3.58, 3.51], "N142–H245": [4.12, 3.47, 3.0, 2.43, 1.82, 1.08, 1.03], "O226–H245": [2.67, 2.17, 1.37, 1.0, 1.04, 1.66, 2.15]}}}, "hydrogen's_vibrations_in_r²SCAN": {"moving_atoms_with_all_others_held": ["H245"], "harmonic_modes_per_cm": {"start": [580, 681, 2248], "top": ["351i", 1239, 3026], "end": [998, 1088, 3202]}, "zero_point_energy_to_add_eV": {"barrier": {"H": 0.047, "D": 0.033}, "reverse_barrier": {"H": -0.063, "D": -0.045}, "reaction_energy": {"H": 0.11, "D": 0.078}}}, "rates": {"about": "Estimates as (kT/h) exp(−barrier/kT), with any zero-point term above, and with no entropy or tunnelling. They are for atoms that already lie as at that end, so the supply of a reactant isn't in them. A barrier under 0.15 eV has none, nor has a path with no top between its ends, or an end that is held or that lies over a dip. The isotope ratio is from the harmonic partition functions of the modes above. An error of 0.1 eV is a factor of 18 at 125 °C, and of 6 at 400 °C.", "forward at 125 °C": {"log10_per_second": {"HSE06": -20.6, "HISS": -23.5, "r²SCAN": -21.6, "RPBE": -18.9}, "spread_in_decades": 4.6, "rate_over_that_with_D_for_every_moving_H": 0.8}, "forward at 400 °C": {"log10_per_second": {"HSE06": -6.7, "HISS": -8.4, "r²SCAN": -7.3, "RPBE": -5.7}, "spread_in_decades": 2.7, "rate_over_that_with_D_for_every_moving_H": 1.1}, "reverse at 125 °C": {"log10_per_second": {"HSE06": -2.7, "HISS": -3.2, "r²SCAN": -3.1, "RPBE": -2.9}, "spread_in_decades": 0.5, "rate_over_that_with_D_for_every_moving_H": 1.8}, "reverse at 400 °C": {"log10_per_second": {"HSE06": 3.9, "HISS": 3.6, "r²SCAN": 3.7, "RPBE": 3.8}, "spread_in_decades": 0.3, "rate_over_that_with_D_for_every_moving_H": 1.6}}, "electrons_in_HSE06": {"gap of Si, eV": 1.13, "start": {"iao_charges": {"H245": -0.09, "Si8": 0.11, "O226": -0.91}}, "top": {"iao_charges": {"H245": 0.41, "Si8": -0.37, "O226": -0.75}, "localised orbitals over the valence edge of Si": [{"eV": 0.07, "spin": "both", "filling": 1.0, "largest_shares": {"Si8": 0.35, "Si16": 0.06}}]}, "end": {"iao_charges": {"H245": 0.32, "Si8": -0.31, "O226": -0.92}, "localised orbitals over the valence edge of Si": [{"eV": 0.22, "spin": "both", "filling": 1.0, "largest_shares": {"Si8": 0.41, "Si2": 0.07}}]}}, "ends_in_HSE06": {"start": [{"atom": "H245", "bonds_angstrom": {"Si8": 1.474}}, {"atom": "Si8", "bonds_angstrom": {"H245": 1.474, "Si16": 2.363, "Si17": 2.378, "Si2": 2.437}, "bond_angles_degrees": [103.7, 107.4, 109.9, 110.4, 111.2, 114.2]}, {"atom": "O226", "bonds_angstrom": {"Si208": 1.608, "Si181": 1.632}, "bond_angles_degrees": [143.2]}], "end": [{"atom": "H245", "bonds_angstrom": {"N142": 1.028}}, {"atom": "Si8", "bonds_angstrom": {"Si16": 2.386, "Si17": 2.399, "Si2": 2.443}, "bond_angles_degrees": [97.7, 102.3, 104.0]}, {"atom": "O226", "bonds_angstrom": {"Si208": 1.624, "Si181": 1.64}, "bond_angles_degrees": [140.5]}]}, "near_atoms_in_HSE06_angstrom": {"start": {"H245": [1.35, -1.35, 0.37], "O226": [-0.57, -0.32, -1.18], "Si208": [-0.96, -1.8, -0.69], "Si181": [0.55, 0.52, -2.02], "O242": [1.75, 0.98, -1.01], "N142": [-0.52, 2.33, 0.71], "O240": [-1.37, -1.8, 0.86], "Si8": [1.76, -1.48, 1.78], "O244": [0.25, -2.83, -1.05], "Si9": [0.99, 2.37, 1.75], "N127": [-0.13, 2.06, -2.39], "Si200": [-0.4, 3.02, -0.92], "Si16": [1.04, 0.4, 3.02], "Si5": [-2.17, 2.21, 1.44], "O234": [-2.22, -2.38, -1.53], "N150": [1.07, -0.39, -3.38], "O233": [-3.21, 2.16, 0.17], "H172": [-3.46, 0.9, -2.16], "H170": [-1.87, -0.7, -3.68], "Si17": [0.91, -3.42, 2.86], "Si2": [4.19, -1.53, 1.68], "N144": [4.87, -1.86, 0.1], "Si19": [2.92, 0.46, 4.39], "Si20": [2.76, -3.51, 4.37]}, "top, those over 0.1 Å from the start": {"H245": [0.0, 0.0, 0.0], "O226": [-0.34, -0.3, -0.89], "Si208": [-0.86, -1.92, -0.59], "Si181": [0.68, 0.57, -2.05], "O242": [1.85, 1.01, -1.05], "O240": [-1.41, -1.9, 0.9], "Si8": [1.62, -1.46, 1.52], "O234": [-2.08, -2.24, -1.59], "H170": [-1.94, -0.61, -3.74], "Si2": [4.07, -1.52, 1.65]}, "end, those over 0.1 Å from the start": {"H245": [-0.49, 1.12, 0.47], "N142": [-0.52, 2.13, 0.67], "Si8": [1.64, -1.48, 1.47], "Si9": [1.08, 2.33, 1.83], "Si16": [1.07, 0.28, 2.98], "Si5": [-2.33, 2.22, 1.53], "Si17": [0.92, -3.32, 2.82], "Si2": [4.08, -1.53, 1.65]}}, "other_routes_in_r²SCAN": ["Its end relaxed to the start's bonds, or most of the way.", "Its end relaxed to the start's bonds, or most of the way.", "Its top lies 0.04 eV over the given one's."], "run_times": ["r²SCAN relaxation in our DFT code (244 atoms): 43 s on 16 vCPUs (AMD EPYC).", "r²SCAN single point with a search for lower states in our DFT code, 4 runs (244 atoms): 87 to 307 s each on 16 vCPUs (AMD EPYC, Intel Xeon).", "sketches of the reaction's routes from a model of springs: 3 s on 2 vCPUs (AMD EPYC).", "searches for saddles and their ends with a learned potential, and not DFT (244 atoms): 20 s on one shared H100.", "r²SCAN single point in our DFT code, 4 runs (244 atoms): 40 to 58 s each on 16 vCPUs (AMD EPYC, Intel Xeon 6975P-C).", "r²SCAN relaxation of a reaction's end in our DFT code, 4 runs (244 atoms): 106 to 239 s each on 16 vCPUs (AMD EPYC, Intel Xeon, Intel Xeon 6975P-C).", "r²SCAN relaxation of a reaction's end in our DFT code, 4 runs (244 atoms): 11 to 16 s each on one H100.", "r²SCAN elastic band in our DFT code, 2 runs (244 atoms): 1,258 to 2,171 s each on 16 vCPUs (Intel Xeon).", "HSE06 relaxation in our DFT code (244 atoms): 251 s on 16 vCPUs (AMD EPYC).", "HSE06 single point with a search for lower states in our DFT code (244 atoms): 364 s on 32 vCPUs (AMD EPYC).", "HSE06 relaxation of a reaction's end in our DFT code, 2 runs (244 atoms): 13 to 17 s each on one H100.", "HSE06 elastic band in our DFT code (244 atoms): 94 s on one H100.", "HSE06 single point with a search for lower states in our DFT code, 3 runs (244 atoms): 30 to 38 s each on one H100.", "HISS single point with a search for lower states in our DFT code, 3 runs (244 atoms): 46 to 52 s each on one H100.", "HISS single point with a search for lower states in our DFT code (244 atoms): 365 s on 32 vCPUs (AMD EPYC).", "RPBE single point with a search for lower states in our DFT code, 4 runs (244 atoms): 56 to 309 s each on 16 vCPUs (AMD EPYC, Intel Xeon, Intel Xeon 6975P-C).", "r²SCAN displacements of hydrogen in our DFT code, 3 runs (244 atoms): 230 to 265 s each on 16 vCPUs (Intel Xeon)."]}